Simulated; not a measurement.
{"formula": "Sr2HgO2At2", "space_group": "C2/m", "property": "refractive index and optical absorption", "method": {"name": "r²SCAN with spin–orbit coupling, by independent particles, with the shift that would give HSE06's gap without the coupling, and without excitons, local fields or phonons", "program": "dft", "known_error": "In our tests it missed 15 measured gaps of compounds of Tl, Pb or Bi by 0.4 eV on average, mostly too low, and eight refractive indices were 4% too high."}, "notes": ["Each transition is smeared by 0.1 eV, which limits how well an onset is placed.", "The remaining notes are on the crystal's structure and ground state.", "Nearly all the compounds of At from which the hull is built are copies of like elements' compounds, so a missing competing phase is likelier than usual.", "Spin–orbit coupling, left out unless a result names it, is strong in At. In our r²SCAN tests it raised four astatides' formation energies by 0.2 eV per At atom, lowered KAtF₄'s by as much, and narrowed the astatides' gaps by up to 0.9 eV.", "The gap in r²SCAN+rVV10 is typically 20 to 30% too narrow, by our tests.", "With spin–orbit coupling a gap in r²SCAN+rVV10 is usually too narrow, so it needn't be nearer the real one than the gap without."], "structure": {"cell": {"a": 12.215, "b": 4.249, "c": 8.741, "beta": 123.48}, "sites": [["Sr", "4i", 0.2023, 0, 0.7942], ["Hg", "2a", 0, 0, 0], ["O", "4i", 0.1871, 0, 0.0644], ["At", "4i", 0.4221, 0, 0.6396]], "relaxed_in": "r²SCAN+rVV10", "starting_structure": "a guess, made by putting other elements into another crystal's structure, with its cell estimated from like compounds, by learned potentials and a fit to DFT's volumes"}, "values": {"refractive_index_at_long_wavelengths": 2.22, "electronic_permittivity": 4.94, "refractive_index_at_589_nm": 2.35, "refractive_index_at_589_nm_by_polarisation": {"at 48° from a": 2.3, "along b": 2.32, "at 15° from c": 2.43}, "birefringence_at_long_wavelengths": 0.096, "birefringence_at_589_nm": 0.127, "abbe_number": null, "onset_of_direct_absorption_at_1_per_μm_eV": 2.77, "onset_above_band_gap_eV": 0.5, "onset_of_direct_absorption_at_10_per_μm_eV": 3.66, "direct_absorption_at_589_nm_per_μm": 0, "efficiency_of_an_ideal_solar_cell_0.5_μm_thick_by_direct_absorption_percent": 6.0}, "ground_state": {"method": "r²SCAN+rVV10", "program": "dft", "energy_above_hull_meV_per_atom": 0, "magnetic_order": "none"}, "notes_on_the_results": {"notes": ["Every transition is moved up by 0.48 eV, which without the coupling would make the least direct gap 3.37 eV, as in HSE06. The coupling narrows r²SCAN's least direct gap by 0.67 eV, to 2.22 eV, which the shift makes 2.70 eV. It narrows r²SCAN's band gap by 0.65 eV, and the same change turns the 2.92 eV in HSE06 into 2.27 eV.", "Some polarisation reaches 1 per μm at 2.73 eV, and at 3.12 eV all of them do, a spread of 0.39 eV. The first polarisation lies at 13° from a and the last nearly perpendicular to the ab plane, 87° apart.", "Up to 10 eV, the mean ε₂, smoothed by 0.1 eV, has peaks of 7.5 at 5.9 eV and 8.4 at 6.9 eV.", "The mean index rises by 0.1241 from 656 to 486 nm, for an Abbe number of 10.9, which doesn't count, since the crystal absorbs at or near those wavelengths.", "Sunlight (AM1.5G) offers 9.4 mA/cm² above the band gap of 2.27 eV, of which a film 500 nm thick on a mirror, with no reflection at its front, absorbs 3.3 by direct transitions. With only the radiative loss of a perfect absorber with that gap, a film's efficiency would be 6.0%. With so indirect a gap a real film also absorbs with a phonon's help, as silicon does, and could be far more efficient.", "Without the coupling, by the same functional and shift, absorption would reach 1 per μm at 3.46 eV, which is 0.54 eV above its band gap of 2.92 eV; the spread between polarisations would be 0.46 eV; the index at 589 nm would be 2.28; the Abbe number would be 16.8; a film's efficiency would be 1.2%."]}, "run_times": {"this_property": ["r²SCAN single point, 2 runs (7 atoms): 8 s (60 k-points) and 18 s (200 k-points) on 4 vCPUs (Intel Xeon).", "r²SCAN single point with band energies, 2 runs (7 atoms, 60 k-points): 9 s (bands at 19 k-points) and 22 s (bands at 105 k-points) on 4 vCPUs (Intel Xeon).", "HSE06 single point with band energies (7 atoms, 72 k-points, bands at 4 k-points): 37 s on 16 vCPUs (Intel Xeon).", "r²SCAN+SOC single point with band energies (7 atoms, 60 k-points, with a search for the band edges over many further k-points): 2.4 min on 16 vCPUs (Intel Xeon).", "r²SCAN+SOC single point with independent-particle optics (7 atoms, 108 k-points, 2,916-point k-mesh for the optics, 90 empty bands): 30 min on 32 vCPUs (Intel Xeon).", "r²SCAN single point with independent-particle optics (7 atoms, 108 k-points, 2,916-point k-mesh for the optics, 45 empty bands): 3.1 min on 16 vCPUs (Intel Xeon).", "r²SCAN single point with independent-particle optics (7 atoms, 108 k-points, 45 empty bands, k·p interpolation between the k-points): 8.6 min on 4 vCPUs (Intel Xeon).", "Together these used 18 vCPU-hours."]}}